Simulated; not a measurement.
{"formula": "HfTiN2", "space_group": "P4/mmm", "property": "electron–phonon coupling and superconductivity", "method": {"name": "Harmonic phonons and their coupling to the electrons by linear response in r²SCAN, without spin–orbit coupling, and then the isotropic Eliashberg equations, with an assumed μ* of 0.13, the conventional value (arXiv:cond-mat/9604124), which we take at the phonons' root mean square energy", "program": "dft", "known_error": "In our tests on 39 superconductors it gave 0.3 to 5.5 times the measured transition temperature, and typically 1.3 times, on 20 its λ was typically 1.5 times the value inferred from experiment, and a few metals that hardly superconduct, or don't, got transitions of up to 12 K."}, "notes": ["The mesh of phonons stands for a supercell 12 Å wide. The electrons' smearing of 0.4 eV, with which the phonons were calculated, can hide a weak charge-density wave.", "Our own script gets the gap at 0 K, which is Δ and not 2Δ, from the isotropic transition by Mitrović's fit, the coherence length from that gap, and the penetration depth from λ and the plasma energy, as means over directions for a crystal without defects."], "caution": "Some of these results are doubtful; see the notes after them.", "structure": {"cell": {"a": 3.116, "c": 4.395}, "sites": [["Hf", "1a", 0, 0, 0], ["Ti", "1d", 0.5, 0.5, 0.5], ["N", "1b", 0, 0, 0.5], ["N", "1c", 0.5, 0.5, 0]], "relaxed_in": "r²SCAN", "starting_structure": "an ordered model of a disordered alloy, made by putting other elements into a structure from the Materials Project or the Crystallography Open Database and relaxing it with the learned potential PET-OMat"}, "values": {"electron_phonon_coupling_lambda": 1.03, "lambda_by_the_element_that_moves": {"Hf": 0.36, "Ti": 0.46, "N": 0.21}, "three_lowest_branches_share_of_lambda_percent": 49, "most_strongly_coupled_share_of_the_zone_that_gives_half_of_lambda_percent": 33, "superconducting_temperature_K": 16, "superconducting_temperature_at_other_mu_star_K": {"0.10": 19, "0.16": 13}, "superconducting_temperature_anisotropic_K": 18, "superconducting_temperature_by_mcmillans_formula_K": 17, "superconducting_temperature_by_allen_and_dynes_formula_K": 18, "superconducting_gap_meV": 2.7, "gap_spread_percent": 66, "london_penetration_depth_nm": 36, "coherence_length_nm": 31, "sommerfeld_coefficient_with_phonon_enhancement_mJ_per_K2_per_mol_of_formula_units": 7.7, "states_of_both_spins_at_fermi_level_per_eV_per_atom": 0.4, "plasma_energy_eV": 7.9, "root_mean_square_fermi_speed_1e6_m_per_s": 0.79, "coupling_weighted_logarithmic_mean_phonon_energy_meV": 23, "coupling_weighted_root_mean_square_phonon_energy_meV": 33, "lambda_times_mean_square_phonon_energy_meV2": 1100, "phonon_energy_below_which_half_of_lambda_lies_meV": 20, "highest_phonon_energy_meV": 80}, "ground_state": {"method": "r²SCAN", "program": "dft", "energy_above_hull_meV_per_atom": 46, "magnetic_order": "none"}, "notes_on_the_results": {"notes": ["The anisotropic transition temperature is from equations that let the gap vary over the Fermi surface, and follow the density of states away from the Fermi level. At a quarter of that temperature, the middle 90% of the states at the Fermi level have gaps of 1.98 to 3.78 meV, a spread of 66% of their mean.", "With an eighth of the points on the mesh for the Fermi surface, λ comes out 3% lower, and the transition 0.7 K lower. The full mesh's density of states is within 3% of the converged one. The phonons' own mesh wasn't refined.", "The remaining notes are on the crystal's structure and ground state.", "Another structure of this formula, one from Alexandria in space group I4_1/amd, lies 6 meV per atom below the crystal."]}, "run_times": {"this_property": ["r²SCAN single point (4 atoms, 192 k-points): 4 s on 4 vCPUs (AMD EPYC).", "r²SCAN relaxation (4 atoms, 864 k-points, 4 steps): 8 s on 4 vCPUs (AMD EPYC).", "r²SCAN relaxation (4 atoms, 4,840 k-points, 4 steps): 7 s on 16 vCPUs (AMD EPYC).", "r²SCAN DFPT electron–phonon coupling with its ground state, Boltzmann resistivity and Eliashberg equations (4 atoms, 864 k-points, 32-point q-mesh, 16,384-point fine k- and q-mesh): 28 min on 16 vCPUs (AMD EPYC).", "Together these used 7.4 vCPU-hours."]}}